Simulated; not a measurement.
{"formula": "Y2ZnS4", "space_group": "Fd-3m", "property": "elastic stiffness", "method": {"name": "r²SCAN, from the stresses under strains of about 1% with the atoms relaxed, at 0 K", "program": "dft", "known_error": "In our tests of r²SCAN on semiconductors and insulators without moments, the bulk modulus was typically 6% from the measured one (167 crystals), and the shear modulus 4%, mostly too high (57)."}, "notes": ["The constants are the independent ones, in Voigt's notation.", "The first three moduli are a polycrystal's, as Hill's means of Reuss's and Voigt's bounds, and they give the sound speeds and the Debye temperature. The hydrostatic bulk modulus is a single crystal's, in the limit of zero pressure. The minimum conductivity is Cahill's estimate of what vibrations alone would carry in the same solid fully disordered, at high temperature, and isn't the crystal's.", "An elastically stable crystal can still have unstable vibrations.", "The remaining notes are on the crystal's structure and ground state.", "A real form can lie above another if it is made at high pressure or temperature. DFT can also misrank two forms, as r²SCAN puts rutile above anatase, and hcp Co above bcc."], "caution": "The crystal's structure or ground state is in some doubt; see the notes after the results.", "values": {"bulk_modulus_GPa": 71.8, "shear_modulus_GPa": 32.1, "young_modulus_GPa": 83.9, "poisson_ratio": 0.31, "elastically_stable": true, "elastic_constants_GPa": {"C11": 107, "C12": 54.1, "C44": 36.4}, "density_g_per_cm3": 3.73, "hydrostatic_bulk_modulus_GPa": 71.8, "bulk_modulus_bounds_GPa": [71.8, 71.8], "shear_modulus_bounds_GPa": [31.7, 32.5], "universal_anisotropy_index": 0.12, "bulk_over_shear_modulus": 2.24, "young_moduli_along_x_y_z_GPa": [71.2, 71.2, 71.2], "linear_compressibilities_along_x_y_z_per_TPa": [4.64, 4.64, 4.64], "longitudinal_sound_speed_km_per_s": 5.54, "transverse_sound_speed_km_per_s": 2.93, "mean_sound_speed_km_per_s": 3.28, "debye_temperature_K": 340, "minimum_lattice_thermal_conductivity_W_per_m_K": 0.77}, "structure": {"origin_choice": 2, "cell": {"a": 10.974}, "sites": [["Y", "16c", 0, 0, 0], ["Zn", "8b", 0.375, 0.375, 0.375], ["S", "32e", 0.2489, 0.2489, 0.2489]], "relaxed_in": "r²SCAN", "starting_structure": "a calculated one from the Materials Project"}, "ground_state": {"method": "r²SCAN", "program": "dft", "energy_above_hull_meV_per_atom": 59, "magnetic_order": "none"}, "notes_on_the_results": {"notes": ["The remaining notes are on the crystal's structure and ground state.", "Another structure of this formula, one from the Materials Project in space group Pnma, lies 42 meV per atom below the crystal.", "At its size, the gap in r²SCAN is typically 20 to 40% too narrow, by our tests, and can be under half the real one."]}, "run_times": {"this_property": ["r²SCAN relaxation in a fixed cell for the elastic constants, 2 runs (14 atoms, 4×4×4 k-mesh, 3 steps): 11 s each on 16 vCPUs (AMD EPYC).", "r²SCAN relaxation in a fixed cell for the elastic constants (14 atoms, 4×4×4 k-mesh, 1 step): 11 s on 4 vCPUs (AMD EPYC).", "Together these used 6.6 vCPU-minutes."]}}